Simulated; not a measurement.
{"formula": "HfAuZn", "space_group": "P-6m2", "property": "optical response and colour of a metal", "method": {"name": "r²SCAN", "program": "dft", "known_error": "In our tests on 21 metals, its reflectance near 633 nm missed the measured one by 4 percentage points in the median, but by 19 to 28 in copper, TiN and AuAl₂, and in an earlier test by 38 in VN."}, "notes": ["The spectrum is that of independent particles, without local fields or spin–orbit coupling. The free electrons' damping isn't calculated, but taken as 0.1 eV. The transitions between bands are smeared by 0.1 eV, and their lifetimes, which would smooth peaks and dips, are left out.", "A reflectance is a flat surface's at normal incidence, and the colour is that of its mirror reflection in daylight. They and ε are means over polarisations. The film is free-standing and has that mean ε, and the sunlight is AM1.5G. The sphere is far smaller than the wavelength, and a value for a range is a mean over photon energy.", "r²SCAN puts the filled d bands of Au too high, so any transitions from them begin too low, in a true metal by some tenths of an eV.", "The lowest plasmon is taken as the first energy at which ε₁ rises through zero with an ε₂ under 2, or under 5 if that zero is sharp. The strongest peak of energy loss can lie far higher. Over 8 eV ε₁ often grazes zero, so the plasmon can be many eV wide, and another zero could have counted. Its energy hasn't been tested against measurement."], "values": {"unscreened_plasma_energy_of_free_electrons_eV": 5.62, "least_unscreened_plasma_energy_over_polarisations_eV": 4.23, "polarisation_of_plasmon_and_onset": "along c", "lowest_plasmon_eV": 13.72, "interband_onset_eV": null, "reflectance_percent": {"450 nm": 51, "550 nm": 56, "633 nm": 59, "650 nm": 58}, "permittivity_at_633_nm": {"ε1": -2.7, "ε2": 19}, "interband_ε2": {"0.5 eV": 44, "0.75 eV": 32, "1 eV": 23, "1.25 eV": 19, "1.5 eV": 15, "2 eV": 18, "3 eV": 11, "5 eV": 8.1}, "plasmonic_quality_−ε1/ε2_at_633_nm": 0.15, "colour_CIELAB": {"L*": 80, "a*": 1, "b*": 5, "C*": 5}, "sunlight_absorbed_by_an_opaque_piece_percent": 41, "daylight_through_a_10_nm_film_percent": 28, "width_of_hyperbolic_range_eV": 0.0, "absorption_of_a_small_sphere_in_water_um2_per_um3": {"400 to 700 nm": 16, "700 to 1350 nm": 6.2}, "mean_interband_ε2_from_800_to_2500_nm": 25}, "structure": {"cell": {"a": 4.47, "c": 3.019}, "sites": [["Hf", "1a", 0, 0, 0], ["Au", "1d", "1/3", "2/3", 0.5], ["Zn", "1f", "2/3", "1/3", 0.5]], "relaxed_in": "r²SCAN", "starting_structure": "a calculated one from the Alexandria database"}, "ground_state": {"method": "r²SCAN", "program": "dft", "energy_above_hull_meV_per_atom": 50, "magnetic_order": "none"}, "notes_on_the_results": {"notes": ["The free electrons' plasma energy is 5.62 eV (4.2 across c and 7.7 along c). The plasmon is given for light polarised along c, where the crystal conducts best. That polarisation's ε₁ first rises through zero at 4.29 eV, but with an ε₂ of 4.1 that is too damped to count as a plasmon. With such a loss a zero counts only if its width is under a fifth of its energy, and this one's width is 1.30 eV. The lowest zero that is sharp, or has little loss, is the plasmon at 13.72 eV.", "Up to 8 eV, the mean ε₂ of the transitions between bands has local peaks of 45 at 0.5 eV, 20 at 1.8 eV and 12 at 6.4 eV. For light polarised along c, the ε₂ of the transitions between bands is already over 1 at 0.3 eV, the lowest energy that is looked at, so no onset is given. A clear window, in which it stays under 1 just above the plasmon, is looked for only where the plasmon lies under 5 eV.", "At 633 nm, by axis, ε is 7.1 + 19i across c and −22 + 18i along c. Depending on the polarisation, it reflects 49% across c and 79% along c, a contrast of 30 points.", "Between 0.5 and 5 eV, a small sphere of it in water absorbs with its most prominent peak at 4.10 eV, where its cross-section for each volume is 54 μm² per μm³ and ε is −1.6 + 4.0i for the polarisation that absorbs most. The sphere's plasmon needs ε₁ near −3.5 and a small ε₂.", "From 1.32 eV to 4.14 eV, ε₁ is negative for one polarisation and positive for another, and that is the widest of several such stretches. But to count as hyperbolic it has to be larger in size than ε₂ in both, and no such range is 0.05 eV wide. Within that stretch it comes nearest at 1.75 eV, where ε is 9.2 + 15i across c and −20 + 32i along c.", "The remaining notes are on the crystal's structure and ground state.", "The crystal lies 50 meV per atom above another structure of this formula, one from OQMD in space group P-62m."]}, "run_times": {"this_property": ["r²SCAN single point with independent-particle optics (3 atoms, 1,400 k-points, 52 bands, k·p interpolation between the k-points): 48 s on 4 vCPUs (Intel Xeon)."]}}